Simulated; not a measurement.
{"formula": "Na4TbY3S8", "space_group": "R-3m", "property": "band gap", "method": {"name": "HSE06, without phonons or spin–orbit coupling", "program": "our DFT code", "known_error": "In our tests on six semiconductors with 4f electrons in the core, HSE06's gap was narrower than the measured one, mostly an edge of absorption, by 0.35 eV on average and by up to 0.6."}, "notes": ["Whether the gap is direct is left open, since the calculated cell is nearly 4 copies of a smaller one, whose bands it folds together.", "Real 4f levels can lie within the gap, and absorb light below it.", "The remaining notes are on the crystal's structure and ground state.", "Tb is calculated as trivalent, with its 4f electrons held in the core, so their moment and levels are left out. Its PAW file is pslibrary's, regenerated with an added f projector that was set by agreement with VASP."], "structure": {"cell": {"a": 7.959, "c": 19.86}, "sites": [["Na", "3a", 0, 0, 0], ["Na", "9e", 0.5, 0, 0], ["Tb", "3b", 0, 0, 0.5], ["Y", "9d", 0.5, 0, 0.5], ["S", "6c", 0, 0, 0.2428], ["S", "18h", 0.1663, 0.8337, 0.0904]], "relaxed_in": "r²SCAN", "starting_structure": "a calculated one from the Alexandria database"}, "values": {"band_gap_eV": 3.24, "gap_type": null, "least_direct_gap_eV": null}, "ground_state": {"method": "r²SCAN", "program": "our DFT code", "energy_above_hull_meV_per_atom": 0, "band_gap_eV": 2.69, "magnetic_order_without_4f_moments": "none"}, "run_times": {"this_property": ["Our DFT code, HSE06 single point with band energies (16 atoms, 3×3×3 k-mesh, bands at 3 k-points): 1.8 min on 16 vCPUs (Intel Xeon)."]}}